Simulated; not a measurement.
{"formula": "Co4RhIr", "space_group": "F-43m", "property": "Mössbauer parameters", "of": {"nucleus": "193Ir"}, "method": {"name": "r²SCAN", "program": "dft", "known_error": "In our tests its isomer shifts missed 7 measured ones by 0.12 mm/s on average, of a range of 2.5, but none was in an alloy."}, "notes": ["The parameters are for atoms at rest. They are calculated with harder PAW data than usual. Velocities are for the γ ray of 73 keV.", "The hyperfine field rests on the calculated magnetic order, leaves out its orbital and dipolar parts, which can be as large, and isn't given as a value. It has hardly been tested at this nucleus, and may be several times off.", "The isomer shift is against Ir metal, from the density at the nucleus by a straight line that is fitted to the measured shifts of 7 sites. So few sites make the known error itself unsure, and five of them are complex ions, which we calculated in salts of our own choice.", "The values leave out spin–orbit coupling.", "The remaining notes are on the crystal's structure and ground state.", "r²SCAN puts the magnetic metals Cr, Fe and Co too low in energy beside many of their compounds, so one that has been made can seem unstable, most of all where that element is among its competing phases.", "The magnetic orders were compared without spin–orbit coupling, which is strong on Rh and Ir, and can change which is lowest.", "r²SCAN can give a metal moments that are too large, or that the real one lacks, and can choose the wrong order."], "structure": {"cell": {"a": 6.608}, "sites": [["Co", "16e", 0.6248, 0.6248, 0.6248], ["Rh", "4a", 0, 0, 0], ["Ir", "4c", 0.25, 0.25, 0.25]], "relaxed_in": "r²SCAN", "starting_structure": "a calculated one from the Alexandria database"}, "values": {"sites": {"Ir": {"isomer_shift_mm_per_s": -0.37, "quadrupole_splitting_mm_per_s": 0, "contact_hyperfine_field_T": null}}}, "ground_state": {"method": "r²SCAN", "program": "dft", "energy_above_hull_meV_per_atom": 1, "magnetic_order": "ferromagnetic"}, "notes_on_the_results": {"notes": ["At Ir the calculation gives a contact hyperfine field of −82.3 T, counted as positive along the crystal's net spin moment.", "By Löwdin's projections, Ir's d orbitals hold 8.11 electrons. These counts move charge from anions to cations, so they compare only between sites with like neighbours, and to about 0.03 electron."]}, "run_times": {"this_property": ["r²SCAN single point with electric field gradients (6 atoms, 5,488 k-points, spin-polarised, 800 eV cutoff): 76 s on 16 vCPUs (Intel Xeon).", "r²SCAN single point with electric field gradients (6 atoms, 14×14×14 k-mesh, spin-polarised, 800 eV cutoff): 2.2 min on 4 vCPUs (Intel Xeon).", "r²SCAN single point (6 atoms, 11×11×11 k-mesh, spin-polarised): 54 s on 4 vCPUs (Intel Xeon).", "Together these used 33 vCPU-minutes."]}}